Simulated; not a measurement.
{"formula": "RbV2MoO8", "space_group": "P-1", "property": "orbital make-up of the electronic states", "method": {"name": "r²SCAN+U (U = 1 eV on V and 2.7 eV on Mo), with Löwdin's projections of the states", "program": "our DFT code", "known_error": "In our tests on eleven compounds of Cr to Ni, VASP's U, which acts on other orbitals than our DFT code's, gave the d states 1 to 9 points more of the valence edge, in one made the lowest empty state another band's, and moved the d states' centre up by up to 0.4 eV and the anion's p down by up to 0.6 in the five where those were compared, while another choice of orbitals often changes a share by 10 to 60% of itself."}, "notes": ["Our DFT code projects the states on free atoms' orbitals, made orthogonal by Löwdin's method, and our own script averages over energy, so counts and shares are approximate.", "A shell's centre is the mean energy of the middle 80% of its filled states, over all its element's atoms, and its marks are the means around their 10% and 90% points. Its count includes its share of the bonds, so a formally empty shell has one too.", "What a shell has below the lowest energy that is counted, as in the 2s bands of N, O and F, is left out, so its count can be short.", "Energies are from the valence-band top, and states are counted down to −12 eV, or −17 for Rb 4p. A shell may have gaps between its marks, so its centre is a mean and needn't be a level. Weight in a distant band can pull a mark far out, and the centre too.", "The U lowers the filled states of the shell that it acts on and raises the empty ones, so these figures depend on its size.", "The shares of the highest filled and the lowest empty state are means over any states that are degenerate with them. Those within 0.3 eV can differ, since a flatter band nearby can outweigh that state.", "The rest of the states lies in shells that aren't named, such as most elements' outer s, or in no orbital, as between the atoms. Most metals' empty p shells aren't projected on, so their neighbours' counts and shares take in part of that weight.", "These states are calculated without spin–orbit coupling, which would split Rb 4p.", "The remaining notes are on the crystal's structure and ground state.", "The gap in r²SCAN+U may be too narrow, but a U on Mo or W can also open a gap in a crystal that is really a metal.", "r²SCAN+U can choose the wrong magnetic order, or give one to a crystal that really has none.", "A U can give moments to a compound with one d electron that really has none, as it does the metal SrVO₃, and VO₂, whose ions really pair.", "With a U, an order of the d orbitals can distort a crystal far more than it really does."], "caution": "The crystal's structure or ground state is in some doubt; see the notes after the results.", "values": {"filled_shells": {"Rb 4p": {"electrons_per_atom": 6.0, "centre_eV": -9.32, "lower_mark_eV": -9.4, "upper_mark_eV": -9.3}, "V 3d": {"electrons_per_atom": 2.9, "centre_eV": -4.12, "lower_mark_eV": -5.8, "upper_mark_eV": -2.7}, "Mo 4d": {"electrons_per_atom": 3.4, "centre_eV": -4.87, "lower_mark_eV": -6.5, "upper_mark_eV": -0.8}, "O 2p": {"electrons_per_atom": 4.8, "centre_eV": -3.38, "lower_mark_eV": -5.6, "upper_mark_eV": -1.8}}, "shares_within_0.3_eV_of_the_valence_band_top_percent": {"Mo 4d": 44, "O 2p": 39, "V 3d": 14, "the rest": 4}, "shares_within_0.3_eV_of_the_conduction_band_bottom_percent": {"Mo 4d": 48, "V 3d": 28, "O 2p": 20, "the rest": 4}, "shares_of_the_highest_filled_state_percent": {"Mo 4d": 42, "O 2p": 42, "V 3d": 12, "the rest": 4}, "shares_of_the_lowest_empty_state_percent": {"Mo 4d": 47, "V 3d": 33, "O 2p": 17, "the rest": 3}}, "structure": {"cell": {"a": 5.348, "b": 5.364, "c": 8.011, "alpha": 86.96, "beta": 87.76, "gamma": 63.2}, "sites": [["Rb", "1a", 0, 0, 0], ["V", "2i", 0.3608, 0.3657, 0.2974], ["Mo", "1b", 0, 0, 0.5], ["O", "2i", 0.2049, 0.2163, 0.4314], ["O", "2i", 0.2204, 0.721, 0.3321], ["O", "2i", 0.2685, 0.8015, 0.6655], ["O", "2i", 0.3098, 0.3284, 0.105]], "relaxed_in": "r²SCAN+U (U = 1 eV on V and 2.7 eV on Mo)", "starting_structure": "a calculated one from the Alexandria database"}, "ground_state": {"method": "r²SCAN+U", "program": "our DFT code", "energy_above_hull_meV_per_atom": 25, "magnetic_order": "antiferromagnetic"}, "notes_on_the_results": {"notes": ["The highest energy at which Rb 4p holds most of the states is −9.24 eV, and the next band begins 2.55 eV above that.", "The remaining notes are on the crystal's structure and ground state.", "The crystal's relaxation began in space group P-3m1 with 12 atoms in the primitive cell, and didn't keep that symmetry.", "The electrons with a U may settle in several states, and this is the lowest that a search found in this cell."]}, "run_times": {"this_property": ["Our DFT code, r²SCAN+U single point with density of states (24 atoms, 60 k-points, 539-point k-mesh for the density of states, spin-polarised): 1.7 min on 16 vCPUs (AMD EPYC)."]}}